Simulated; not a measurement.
{"formula": "SrCaO2", "space_group": "R-3m", "property": "electronic permittivity and Born charges", "method": {"name": "HSE06 perturbation theory, with the ions held, on the structure from r²SCAN", "program": "dft", "known_error": "In our tests of HSE06 on 19 crystals without moments, the electronic permittivity was typically 2% from the measured one, and at worst 35% too low."}, "notes": ["The indices and the reflectance, at normal incidence, hold well below the gap and above the vibrations, and the polarisability is by Clausius and Mossotti's relation. A single permittivity is a mean over directions, and the single index and the reflectance follow from the mean electronic permittivity. The principal indices are listed lowest first, and the birefringence is their spread.", "Tensors have x along a and y in the plane of a and b, and a Born tensor is that of the atom at its site's listed position, with a row for each direction of the field.", "The structure's stability wasn't tested in HSE06.", "The remaining notes are on the crystal's structure and ground state.", "The gap in r²SCAN is typically 20 to 30% too narrow, by our tests."], "caution": "The crystal's structure or ground state is in some doubt; see the notes after the results.", "values": {"electronic_permittivity": 3.37, "refractive_index": 1.84, "principal_refractive_indices": [1.836, 1.836, 1.836], "birefringence": 0.001, "reflectance_below_the_gap": 0.087, "electronic_polarisability_Å3_per_formula_unit": 6.51, "electronic_permittivity_tensor": [[3.37, 0, 0], [0, 3.37, 0], [0, 0, 3.37]], "born_charges_e": [{"site": "Sr", "mean": 2.41, "tensor": [[2.39, 0, 0], [0, 2.39, 0], [0, 0, 2.44]]}, {"site": "Ca", "mean": 2.31, "tensor": [[2.32, 0, 0], [0, 2.32, 0], [0, 0, 2.3]]}, {"site": "O", "mean": -2.36, "tensor": [[-2.35, 0, 0], [0, -2.35, 0], [0, 0, -2.37]]}]}, "structure": {"cell": {"a": 3.517, "c": 17.289}, "sites": [["Sr", "3a", 0, 0, 0], ["Ca", "3b", 0, 0, 0.5], ["O", "6c", 0, 0, 0.2452]], "relaxed_in": "r²SCAN", "starting_structure": "a calculated one from the Alexandria database"}, "ground_state": {"method": "r²SCAN", "program": "dft", "energy_above_hull_meV_per_atom": 28, "magnetic_order": "none"}, "notes_on_the_results": {"notes": ["The remaining notes are on the crystal's structure and ground state.", "Learned potentials relaxed some other structures of this formula and put them higher, and DFT didn't calculate them, so one may still be lower."]}, "run_times": {"this_property": ["HSE06 single point (4 atoms, 32 k-points): 4 s on 16 vCPUs (AMD EPYC).", "HSE06 DFPT permittivity and Born charges with their ground state (4 atoms, 32 k-points, 144-point k-mesh for the field's response in a reduced basis, 256-point k-mesh for the sum of the electric susceptibility, 48-point k-mesh for the exact exchange in that response): 2.4 min on 16 vCPUs (AMD EPYC).", "Together these used 39 vCPU-minutes."]}}